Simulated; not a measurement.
{"formula": "ScCr2Ga4", "space_group": "I4/mmm", "property": "altermagnetism and spin splitting", "method": {"name": "r²SCAN", "program": "dft", "known_error": "Its classing of a given order agreed with a second analysis for all 137 antiferromagnets in our tests, so it is as sure as the calculated order and structure."}, "notes": ["The remaining notes are on the crystal's structure and ground state.", "r²SCAN puts the magnetic metals Cr, Fe and Co too low in energy beside many of their compounds, so one that has been made can seem unstable, most of all where that element is among its competing phases.", "r²SCAN can give a metal moments that are too large, or that the real one lacks, and can choose the wrong order."], "structure": {"cell": {"a": 6.565, "c": 5.139}, "sites": [["Sc", "2a", 0, 0, 0], ["Cr", "4d", 0, 0.5, 0.25], ["Ga", "8h", 0.3021, 0.3021, 0]], "relaxed_in": "r²SCAN", "starting_structure": "a calculated one from the Alexandria database"}, "values": {"is_altermagnet": false, "largest_spin_moment_within_a_sphere_μB": 3.01}, "ground_state": {"method": "r²SCAN", "program": "dft", "energy_above_hull_meV_per_atom": 29, "magnetic_order": "antiferromagnetic"}, "notes_on_the_results": {"notes": ["In the calculated order, spins are opposed in all of the Cr–Cr pairs at 2.57 Å. The real crystal's pattern can be another.", "It isn't an altermagnet, since a translation takes one spin's atoms to the other's, which makes the two spins' bands the same at every k-point. None of the orders that were searched is one."]}}